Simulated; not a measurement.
{"reaction": "TaCl4(hmds) → TaCl4 + hmds", "what": "Loss of hmds from (bis(trimethylsilyl)amido)tetrachlorotantalum as a radical, in the gas", "ligands": {"hmds": "bis(trimethylsilyl)amido"}, "about": "Each species is calculated as one uncharged molecule in vacuum, in its lowest form found, whatever its form in a real solid, liquid or vapour. Molecules are chosen to fill series, and some have never been made.", "series": ["Loss of X from TaCl4X as a radical, in the gas"], "method": {"program": "The DFT code, in Gaussian basis sets, with all electrons and scalar relativity (X2C).", "structures": "Shapes, conformers and spins were searched with the learned potential OrbMol-v2. The lowest few of each spin were then relaxed in PBE0-D3(BJ), which also gave the harmonic vibrations. That used x2c-TZVPPall on C and H, and the energies' basis on other atoms.", "energies": "Single points on those structures, each with a search for lower electronic states, in x2c-TZVPPall (quadruple zeta from K on) with added diffuse functions, and with no counterpoise correction. Open shells are unrestricted, and so is a singlet where that lowers it. Each species has the spin that is lowest in ωB97M-V, which is the main method. ωB97M(2) is a double hybrid. Its second-order term can fail badly for a partly filled d shell, above all in the first row.", "CCSD(T)": "On restricted Hartree–Fock orbitals, in x2c-TZVPPall, plus MP2's change on going to x2c-QZVPPall with added diffuse functions. Hf to Hg instead have cc-pwCVTZ-PP and cc-pwCVQZ-PP, with core potentials. The valence is correlated, with any shells just under it, and the rest is frozen. It isn't extrapolated to a complete basis.", "thermal_terms": "An ideal gas at 1 bar, of rigid rotors with PBE0-D3(BJ)'s unscaled harmonic vibrations. The entropy of modes under about 100 cm⁻¹ is damped by Grimme's formula. Only one conformer counts, so entropies and free energies of floppy molecules are rough. All the methods share these terms, and the spin–orbit shift.", "charges_and_bond_orders": "Intrinsic charges and spin populations come from the DFT code's own form of intrinsic atomic orbitals, and bond orders are Wiberg–Mayer indices in similar orbitals.", "spin_orbit_coupling": "Its shift is that of self-consistent two-component PBE0, in a triple-zeta basis with spin–orbit core potentials on heavy atoms. A light degenerate radical has its first-order lowering instead, and a free F, Cl or Br atom has its hydride's shift plus that lowering (an atom's from the DFT code's built-in PBE atom)."}, "check_against_measurements": "This reaction counts as unchecked, as the check had too few cases like it. On 30 measured transition metals' bond enthalpies (nearly all to F, Cl or methyl, and none of them to Zr or Hf), ωB97M-V is off by a mean of 18 kJ/mol (4.8%), and passes the marks that were set beforehand.", "check_of_the_search": "Of 139 random reactions that were searched again, with 2.5 times the effort and other random starts, 0 of 263 species and 2 of 32 saddles came out over 4 kJ/mol lower. The largest fall in a barrier was 41 kJ/mol (13%). The reaction enthalpies moved by a mean of 0.1 kJ/mol (0.04%). That leaves out 1 whose repeat hadn't ended.", "products_less_reactants": {"enthalpy_at_298_K_kJ_per_mol": {"ωB97M-V": 367.3, "PBE0-D3(BJ)": 366.1, "r²SCAN-D4": 353.9, "ωB97M(2)": 389.5, "CCSD(T)": 385.7}, "agreement": "The 5 values agree on its sign. They span 36 kJ/mol, or 10% of ωB97M-V's.", "its_parts_kJ_per_mol": {"ωB97M-V electronic energy": 380.8, "spin–orbit shift": -2.6, "PBE0-D3(BJ) zero-point energy": -14.3, "heating to 298 K": 3.5}, "PBE0-D3(BJ)_entropy_at_298_K_J_per_mol_K": 244, "ωB97M-V_Gibbs_energy_at_1_bar_kJ_per_mol": {"298 K": 295, "500 K": 246, "700 K": 199}, "D3(BJ)_dispersion's_part_of_PBE0's_value_kJ_per_mol": 47.8}, "the_broken_bond_in_PBE0-D3(BJ)": {"ligand": "hmds", "distances_Å": {"Ta–N": 1.905}, "bond_order": 1.27, "relaxed_force_constant_N_per_m": 391, "ligand's_intrinsic_charge_e": -0.06, "ligand's_Bader_charge_e": -0.32, "electronic_energy_to_part_the_unrelaxed_fragments_kJ_per_mol": 522, "their_relaxation_afterwards_kJ_per_mol": {"the rest": -115, "the ligand": -28}}, "ceilings_on_the_rate": {"method": "A rough ceiling, as no path was searched: the equilibrium constant, times the rate at which the two products would rejoin if every collision of hard spheres 5 Å across did so, and at most kT/h. A barrier to rejoining, a change of spin or the need to line up makes the real rate lower, perhaps by powers of ten. It's the forward rate alone, in the high-pressure limit, so a small molecule at a reactor's pressure can be far slower, and a surface far faster. The rates aren't checked against measurements, and an error of 10 kJ/mol changes one 8-fold at 300 °C. The methods share their entropies, whose error can be tenfold too, and isn't in the spread.", "200 °C": {"log10_of_the_rate_per_s": {"ωB97M-V": -18.3, "PBE0-D3(BJ)": -18.2, "r²SCAN-D4": -16.8, "ωB97M(2)": -20.8, "CCSD(T)": -20.3}, "spread_across_methods_in_powers_of_ten": 3.9, "in_ωB97M-V": {"set_by": "the products' parting", "ΔH_kJ_per_mol": 366, "log10_of_the_prefactor_of_exp(−ΔH/RT)_per_s": 22.1}}, "300 °C": {"log10_of_the_rate_per_s": {"ωB97M-V": -11.3, "PBE0-D3(BJ)": -11.2, "r²SCAN-D4": -10.1, "ωB97M(2)": -13.3, "CCSD(T)": -13.0}, "spread_across_methods_in_powers_of_ten": 3.2, "in_ωB97M-V": {"set_by": "the products' parting", "ΔH_kJ_per_mol": 364, "log10_of_the_prefactor_of_exp(−ΔH/RT)_per_s": 21.9}}, "400 °C": {"log10_of_the_rate_per_s": {"ωB97M-V": -6.4, "PBE0-D3(BJ)": -6.3, "r²SCAN-D4": -5.4, "ωB97M(2)": -8.2, "CCSD(T)": -7.9}, "spread_across_methods_in_powers_of_ten": 2.8, "in_ωB97M-V": {"set_by": "the products' parting", "ΔH_kJ_per_mol": 363, "log10_of_the_prefactor_of_exp(−ΔH/RT)_per_s": 21.7}}}, "species": [{"species": "TaCl4(hmds)", "name": "(bis(trimethylsilyl)amido)tetrachlorotantalum", "formula": "C6H18Cl4NSi2Ta", "spin": "singlet", "starts_relaxed": {"by the learned potential": 36, "by DFT, until clearly higher": 2}, "in_PBE0-D3(BJ)": {"bonds_to_the_centre": [{"ligand": "Cl", "count": 2, "distances_Å": {"Ta–Cl": 2.347}, "bond_order": 0.85, "relaxed_force_constant_N_per_m": 192, "ligand's_intrinsic_charge_e": -0.36}, {"ligand": "Cl", "count": 2, "distances_Å": {"Ta–Cl": 2.299}, "bond_order": 0.98, "relaxed_force_constant_N_per_m": 219, "ligand's_intrinsic_charge_e": -0.3}, {"ligand": "hmds", "count": 1, "distances_Å": {"Ta–N": 1.905}, "bond_order": 1.27, "relaxed_force_constant_N_per_m": 391, "ligand's_intrinsic_charge_e": -0.06}], "angles_degrees": {"Cl–Ta–Cl": [87, 88, 126, 169], "Cl–Ta–N": [95, 117]}, "centre's_charge_e": {"intrinsic": 1.38, "Bader": 2.63}, "dipole_moment_D": 4.93, "highest_filled_level_eV": -8.0, "orbital_gap_eV": 5.04, "zero_point_energy_kJ_per_mol": 619.3, "entropy_at_298_K_J_per_mol_K": 667, "strongest_harmonic_infrared_bands_[cm⁻¹,km/mol]": [[798, 170], [845, 260], [873, 147], [874, 234], [916, 478]], "atoms_Å": "Ta 0.000 0.000 0.000; Cl -0.415 -2.151 -0.841; Cl 0.686 2.189 0.487; Cl 2.185 -0.655 0.286; Cl -0.923 0.838 -1.932; C -3.980 0.253 2.445; Si -2.858 -0.761 1.344; C -3.547 -0.527 -0.372; C -2.905 -2.571 1.785; N -1.155 -0.168 1.505; Si -0.612 0.258 3.180; C 1.240 0.194 3.379; C -1.261 -1.015 4.388; C -1.217 1.972 3.587; H -3.755 0.212 3.508; H -4.995 -0.131 2.307; H -3.982 1.299 2.131; H -4.586 -0.867 -0.322; H -3.556 0.520 -0.678; H -3.041 -1.109 -1.139; H -2.668 -2.760 2.831; H -2.206 -3.134 1.165; H -3.910 -2.954 1.590; H 1.431 0.411 4.435; H 1.648 -0.794 3.166; H 1.778 0.929 2.784; H -2.344 -1.100 4.442; H -0.902 -0.725 5.380; H -0.847 -2.000 4.166; H -0.805 2.270 4.555; H -2.302 2.038 3.647; H -0.868 2.688 2.841"}}, {"species": "TaCl4", "name": "tantalum tetrachloride", "formula": "Cl4Ta", "spin": "doublet", "⟨S²⟩_in_ωB97M-V": 0.752, "starts_relaxed": {"by the learned potential": 16, "by DFT, until clearly higher": 5}, "in_PBE0-D3(BJ)": {"bonds_to_the_centre": [{"ligand": "Cl", "count": 4, "distances_Å": {"Ta–Cl": 2.266}, "bond_order": 1.06, "relaxed_force_constant_N_per_m": 278, "ligand's_intrinsic_charge_e": -0.29}], "angles_degrees": {"Cl–Ta–Cl": [103, 124]}, "centre's_charge_e": {"intrinsic": 1.15, "Bader": 2.23}, "centre's_intrinsic_spin_population": 0.91, "dipole_moment_D": 0.0, "highest_filled_level_eV": -5.84, "orbital_gap_eV": 2.72, "zero_point_energy_kJ_per_mol": 12.6, "entropy_at_298_K_J_per_mol_K": 382, "strongest_harmonic_infrared_bands_[cm⁻¹,km/mol]": [[107, 7], [392, 58], [406, 204]], "atoms_Å": "Ta 0.000 0.000 0.000; Cl 0.661 -1.938 -0.971; Cl 1.082 1.975 -0.246; Cl 0.254 -0.437 2.209; Cl -1.998 0.399 -0.992"}}, {"species": "hmds", "name": "bis(trimethylsilyl)aminyl radical", "formula": "C6H18NSi2", "smiles": "C[Si](C)(C)[N][Si](C)(C)C", "spin": "doublet", "⟨S²⟩_in_ωB97M-V": 0.754}], "run_times": ["search over shapes, conformers and spins, with the learned potential OrbMol-v2, 3 runs (5 to 32 atoms): 36 to 360 s each on 4 vCPUs (AMD EPYC, Intel Xeon).", "PBE0-D3(BJ) relaxations and vibrations, in the DFT code (32 atoms): 1,045 s on 16 vCPUs (AMD EPYC).", "single points in four functionals, with PBE0's charges and bond orders, in the DFT code (32 atoms): 410 s on 16 vCPUs (AMD EPYC).", "PBE0-D3(BJ) relaxations and vibrations, in the DFT code (5 atoms): 1,761 s on 4 vCPUs (AMD EPYC).", "single points in four functionals, with PBE0's charges and bond orders, in the DFT code (5 atoms): 140 s on 4 vCPUs (AMD EPYC).", "PBE0-D3(BJ) relaxations and vibrations, in the DFT code (27 atoms): 251 s on 8 vCPUs (AMD EPYC).", "single points in four functionals, with PBE0's charges and bond orders, in the DFT code (27 atoms): 218 s on 8 vCPUs (AMD EPYC).", "PBE0 single points without and with spin–orbit coupling, in the DFT code (32 atoms): 56 s on 16 vCPUs (AMD EPYC).", "CCSD(T) in a triple-zeta basis, and MP2 in a quadruple-zeta one, in the DFT code, 2 runs (27 to 32 atoms): 80 to 97 s each on one H200.", "PBE0 single points without and with spin–orbit coupling, in the DFT code (5 atoms): 47 s on 4 vCPUs (AMD EPYC).", "CCSD(T) in a triple-zeta basis, and MP2 in a quadruple-zeta one, in the DFT code (5 atoms): 214 s on 16 vCPUs (AMD EPYC).", "PBE0 single points without and with spin–orbit coupling, in the DFT code (27 atoms): 136 s on 8 vCPUs (AMD EPYC).", "PBE0-D3(BJ) single points of the two unrelaxed fragments, in the DFT code (27 atoms): 20 s on 16 vCPUs (AMD EPYC)."]}